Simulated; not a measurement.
{"formula": "Ca8PtSn2", "space_group": "C2/m", "property": "Mössbauer parameters", "of": {"nucleus": "119Sn"}, "method": {"name": "r²SCAN", "program": "dft", "known_error": "In our tests its isomer shifts missed 27 measured ones by 0.12 mm/s on average, and its splittings were typically a quarter off, and too large for tin(II)."}, "notes": ["The parameters are for atoms at rest. Velocities are for the γ ray of 23.87 keV. The splitting has the sign of eQVzz, for the excited level's tabulated quadrupole moment Q of −132 mb (Stone, IAEA, INDC(NDS)-0833, 2021).", "The isomer shift is against CaSnO₃ or SnO₂, from the density at the nucleus by a straight line that is fitted to the measured shifts of 27 sites. How well it ranks similar crystals hasn't been tested.", "Spin–orbit coupling is left out, which can move the gradients at and beside Pt and Sn. In our tests it moved some heavy elements' by next to nothing, and Bi's in Bi₂Se₃ by over half.", "Where the asymmetry is near 1, the signs and Vzz's axis say little."], "structure": {"cell": {"a": 18.846, "b": 5.312, "c": 7.197, "beta": 109.09}, "sites": [["Ca", "4i", 0.0952, 0, 0.4154], ["Ca", "4i", 0.1473, 0, 0.9405], ["Ca", "4i", 0.2941, 0, 0.7183], ["Ca", "4i", 0.4788, 0, 0.2045], ["Pt", "2a", 0, 0, 0], ["Sn", "4i", 0.3161, 0, 0.2949]], "relaxed_in": "r²SCAN", "starting_structure": "a calculated one from the Alexandria database"}, "values": {"sites": {"Sn": {"isomer_shift_mm_per_s": 1.82, "quadrupole_splitting_mm_per_s": -0.56, "Vzz_1e21_V_per_m2": 5.93, "asymmetry": 0.91, "Vzz_axis": "towards a neighbouring Ca"}}}, "ground_state": {"method": "r²SCAN", "program": "dft", "energy_above_hull_meV_per_atom": 53, "magnetic_order": "none"}, "notes_on_the_results": {"notes": ["By Löwdin's projections, Sn's valence shell holds 1.46 s and 3.68 p electrons, of which the p orbital along the axis of Vzz holds 1.19 electrons, and the two across it 1.24 each on average. These counts move charge from anions to cations, so they compare only between sites with like neighbours, and to about 0.03 electron. In our tests an imbalance of under 0.2 electron followed the gradient poorly. In a few test crystals an s electron was worth about +3.6 mm/s of shift, and a p electron −0.4."]}, "run_times": {"this_property": ["r²SCAN single point with electric field gradients, 2 runs (11 atoms): 16 s (315 k-points) and 21 s (576 k-points) on 16 vCPUs (AMD EPYC).", "r²SCAN single point (11 atoms, 315 k-points): 20 s on 16 vCPUs (AMD EPYC).", "Together these used 15 vCPU-minutes."]}}